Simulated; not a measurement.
{"material": "amorphous SiO₂/largely crystalline HfO₂ with an oxide layer of 75% Zr and 25% Pm", "family": "dipole layers between amorphous silica and largely crystalline hafnia", "design": {"dopant": "Zr", "codopant": "Pm", "share": 25}, "added_cations_1e14_per_cm2": {"Pm": 1.81, "Zr": 5.44}, "method": "Learned potentials made this structure. NEP89 quenched the two films, and PET-MAD relaxed them, and then, with every mass set to 25 u, melted the middle of the stack at 5000 K, held it at 3200 K for 4.5 ps, cooled it to 1400 K in 9 ps and then to 100 K, and relaxed it. r²SCAN in our DFT code at 500 eV (PAW, Γ point, dipole correction) then relaxed it for up to 12 steps, towards 0.12 eV/Å. Atoms tagged 0 stayed where the potentials put them, and those tagged 2 moved as one body. The undoped stacks' and crystalline oxides' values were calculated beforehand in our DFT code, with the same PAW files. A threshold shift is the vacuum step of a blank, which is the same stack with a layer of HfO₂, less this stack's. The learned potential is poor for open 4f shells, so it melted La in place of Pm, and only the DFT relaxation tells the two apart. There Pm is trivalent, with its 4f electrons held in the core, so their levels are left out of the gap.", "check_against_measurements": "This method missed its check: for six elements, differences between mean shifts were 0.32 V off, where 0.25 was allowed and predicting no change gives 0.44. That supports a large change's direction, and not its size. The other quantities are unchecked. No measured shift was compared for Pm. No measured shift was compared for Zr.", "limits": "There is no silicon channel, gate metal or fixed charge, and the layer was put at the interface by hand. The potentials have no explicit long-range electrostatics. PET-MAD's energies favour large dipoles more than r²SCAN's do, so it probably exaggerates differences between layers. The slab's free faces can set its gap. The melt's height is fixed by an assumed volume for each oxide, which the added thickness mostly repeats.", "note": "This is one small glass. Its step scatters from glass to glass by 0.6 to 1.2 V, depending on the layer, so only the mean of many is a prediction. A state's shares are as our DFT code divides it among the atoms, and another division would give other shares.", "caution": "Some of these results are doubtful; see the notes after them.", "zero_of_the_shifts": "The blank only adds HfO₂ to HfO₂, which should shift nothing, yet its vacuum step lies 0.26 ± 0.05 V from that of the stack with no layer, for an unknown cause. So the zero of these shifts is unsure by about that much, and those from the blank were mostly more negative than the measured ones. This layer's mean shift is negative from the blank and positive from the stack with no layer, so the calculation doesn't show which way it moves a threshold.", "threshold_shift_of_all_cells_V": {"mean": -0.224, "standard_error": 0.069, "cells": 126, "mean_from_the_stack_with_no_layer": 0.037}, "r2SCAN": {"vacuum_step_hafnia_less_silica_eV": -0.341, "slab_gap_eV": 4.317, "highest_filled_state_shares": {"O": 0.93, "Si": 0.01, "Hf": 0.03, "Zr": 0.02, "Pm": 0.01}, "lowest_empty_state_shares": {"O": 0.39, "Si": 0.0, "Hf": 0.32, "Zr": 0.26, "Pm": 0.03}, "threshold_shift_V": -0.113, "largest_force_left_eV_per_angstrom": 0.67, "dopants": {"Pm": {"effective_coordination_number": 5.54, "oxygen_bond_angstrom": 2.364, "share_of_its_oxygens_on_Si": 0.46, "share_of_its_oxygens_on_Hf": 0.46}, "Zr": {"effective_coordination_number": 5.31, "oxygen_bond_angstrom": 2.075, "share_of_its_oxygens_on_Si": 0.33, "share_of_its_oxygens_on_Hf": 0.67}}, "Si_O_Si_bridges": 42, "oxygens_on_one_Si": 12, "O_O_bonds": 0}, "structure_from_the_learned_potentials": {"cell_angstrom": [10.5, 10.5, 30.0], "elements": "O O Si Si Si O O O Si O O Si O O Si O Si O Si Si O O O O O Si O Si O O O O Si O Si Si O O Si O O O O Si O O O O O O Si O O Si O O O O O O Si O Si O Si Si O O O Si Si O O O O O O O Hf O O Hf O Hf O Hf Hf O Hf O Hf Hf O O Hf O O O Hf O O O O O O Hf O O Hf O O Hf O O Hf O Hf O Hf O Hf Hf Hf O Hf O Hf O O O Hf O O O O O O O O O Hf O O Hf O Zr Zr O O O Zr O O O Zr O O O Zr O Pm Zr O Pm O O O", "tags": "11100011100110011011101000011110000000100010011110101111001111101011100022111121112122111221121122212221122111211111211112212211121212112211111211111111111111111111111", "positions_angstrom": [[6.904, 7.494, 11.981], [9.826, 0.836, 10.808], [0.956, 6.268, 11.386], [5.177, 0.056, 7.18], [10.236, 8.836, 7.566], [8.065, 0.122, 8.879], [7.099, 0.333, 16.015], [2.658, 9.646, 10.162], [7.163, 9.194, 12.054], [1.141, 4.42, 7.959], [4.697, 5.555, 5.999], [1.696, 5.048, 13.851], [6.054, 10.078, 11.236], [2.021, 5.082, 5.595], [1.091, 3.98, 6.393], [2.14, 7.38, 11.626], [3.868, 9.568, 15.469], [6.965, 6.523, 7.143], [9.151, 10.119, 9.991], [4.801, 4.863, 9.798], [0.964, 6.116, 9.775], [5.476, 10.496, 8.743], [7.978, 6.747, 9.572], [4.266, 1.364, 6.781], [8.49, 2.088, 7.15], [3.159, 6.142, 6.125], [2.283, 10.496, 5.809], [5.662, 0.738, 10.163], [1.409, 4.943, 12.219], [1.748, 1.504, 10.968], [5.423, 6.266, 10.412], [9.384, 10.019, 6.77], [2.674, 8.983, 6.323], [4.204, 9.258, 6.9], [2.622, 1.268, 6.793], [8.585, 3.684, 6.806], [8.774, 4.814, 7.987], [2.877, 6.382, 7.712], [2.702, 0.76, 9.891], [6.706, 0.15, 6.574], [2.934, 7.616, 5.441], [1.292, 8.655, 7.155], [1.044, 9.738, 12.181], [8.154, 0.487, 7.301], [1.854, 2.555, 6.215], [8.495, 9.236, 11.157], [3.208, 4.823, 9.696], [7.171, 9.791, 13.562], [5.047, 3.827, 11.009], [9.471, 7.399, 7.373], [6.52, 3.27, 11.425], [7.084, 4.106, 6.216], [9.067, 7.817, 14.317], [0.584, 0.794, 11.844], [6.689, 2.022, 10.343], [2.298, 3.218, 18.877], [10.009, 3.853, 5.96], [5.543, 4.683, 8.363], [3.683, 9.066, 12.584], [10.012, 6.732, 11.975], [9.674, 6.518, 13.583], [7.375, 4.721, 11.25], [2.406, 9.007, 11.649], [2.164, 1.002, 8.353], [7.045, 6.289, 10.811], [2.068, 5.464, 8.776], [0.362, 1.396, 13.304], [4.157, 1.327, 10.323], [6.619, 2.584, 12.873], [8.352, 6.4, 8.005], [6.032, 5.204, 6.889], [10.206, 9.215, 9.146], [9.378, 3.316, 22.914], [1.872, 10.177, 22.295], [4.225, 9.641, 17.089], [1.963, 1.685, 20.829], [4.581, 4.814, 17.176], [6.529, 8.384, 16.92], [3.314, 8.577, 22.744], [9.303, 8.125, 17.128], [7.499, 6.827, 19.309], [5.992, 7.393, 20.522], [9.956, 8.66, 24.559], [5.824, 3.695, 21.433], [1.903, 1.582, 24.22], [3.084, 1.54, 22.557], [8.965, 1.197, 17.509], [5.041, 5.71, 21.631], [3.336, 1.539, 19.222], [4.132, 3.359, 22.71], [8.689, 1.398, 22.71], [8.808, 8.353, 19.138], [8.005, 9.965, 18.245], [6.813, 4.733, 23.455], [5.934, 10.43, 21.628], [9.649, 5.268, 16.445], [9.769, 7.01, 22.673], [7.215, 7.724, 24.485], [5.94, 6.597, 23.534], [4.524, 1.314, 20.827], [9.883, 10.152, 22.419], [1.507, 3.532, 22.421], [1.984, 8.628, 24.374], [6.837, 1.895, 21.843], [1.144, 1.728, 16.564], [0.629, 6.903, 24.134], [1.726, 6.792, 22.435], [2.295, 5.099, 20.596], [3.19, 5.235, 18.613], [10.142, 5.034, 20.982], [1.895, 5.008, 24.443], [0.84, 6.743, 20.564], [4.706, 1.521, 17.765], [5.353, 9.436, 19.599], [8.664, 5.001, 19.162], [10.03, 3.491, 18.707], [8.722, 5.22, 22.675], [1.951, 7.046, 18.944], [0.798, 3.366, 20.401], [4.52, 0.414, 14.773], [0.456, 3.652, 16.629], [3.026, 5.153, 22.735], [0.514, 3.365, 24.115], [7.176, 1.783, 18.308], [8.385, 8.52, 23.08], [9.898, 1.4, 24.402], [0.552, 0.096, 20.564], [9.972, 6.531, 18.992], [9.96, 1.78, 21.083], [7.382, 10.314, 23.078], [6.073, 10.387, 17.827], [9.919, 5.191, 24.455], [6.442, 5.934, 15.297], [5.399, 8.368, 22.297], [7.42, 6.839, 22.072], [2.356, 10.276, 19.159], [3.944, 6.744, 23.795], [4.31, 0.001, 22.982], [7.382, 4.554, 17.675], [7.559, 9.039, 20.842], [5.821, 3.267, 17.685], [7.631, 4.435, 20.819], [6.353, 2.935, 15.65], [0.69, 10.25, 24.008], [9.1, 2.739, 16.128], [3.407, 8.516, 18.802], [7.966, 4.535, 15.546], [3.18, 8.19, 20.836], [8.799, 5.2, 13.825], [10.277, 0.546, 18.807], [5.228, 6.813, 16.612], [9.638, 10.418, 15.85], [3.262, 7.25, 17.007], [1.717, 5.06, 17.279], [0.838, 0.571, 15.08], [0.702, 6.36, 14.249], [2.24, 9.612, 15.302], [3.2, 5.533, 14.083], [8.136, 8.936, 15.718], [4.776, 6.819, 18.949], [0.813, 7.079, 16.664], [6.25, 1.291, 14.446], [4.624, 8.195, 14.986], [4.488, 6.989, 13.02], [1.192, 3.834, 14.748], [10.486, 8.626, 20.315], [4.977, 3.715, 19.58]]}, "structure_after_r2SCAN": {"cell_angstrom": [10.5, 10.5, 30.0], "elements": "O O Si Si Si O O O Si O O Si O O Si O Si O Si Si O O O O O Si O Si O O O O Si O Si Si O O Si O O O O Si O O O O O O Si O O Si O O O O O O Si O Si O Si Si O O O Si Si O O O O O O O Hf O O Hf O Hf O Hf Hf O Hf O Hf Hf O O Hf O O O Hf O O O O O O Hf O O Hf O O Hf O O Hf O Hf O Hf O Hf Hf Hf O Hf O Hf O O O Hf O O O O O O O O O Hf O O Hf O Zr Zr O O O Zr O O O Zr O O O Zr O Pm Zr O Pm O O O", "tags": "11100011100110011011101000011110000000100010011110101111001111101011100022111121112122111221121122212221122111211111211112212211121212112211111211111111111111111111111", "positions_angstrom": [[6.857, 7.556, 11.904], [9.868, 0.859, 10.752], [0.988, 6.381, 11.354], [5.177, 0.056, 7.18], [10.236, 8.836, 7.566], [8.065, 0.122, 8.879], [6.851, 0.76, 15.691], [2.689, 9.702, 10.115], [7.16, 9.242, 12.024], [1.141, 4.42, 7.959], [4.697, 5.555, 5.999], [1.729, 5.122, 13.788], [6.118, 10.21, 11.223], [2.021, 5.082, 5.595], [1.091, 3.98, 6.393], [2.195, 7.451, 11.589], [3.664, 9.949, 15.296], [6.965, 6.523, 7.143], [9.168, 10.134, 9.983], [4.783, 4.897, 9.786], [0.982, 6.175, 9.747], [5.476, 10.496, 8.743], [7.966, 6.826, 9.536], [4.266, 1.364, 6.781], [8.49, 2.088, 7.15], [3.159, 6.142, 6.125], [2.283, 10.496, 5.809], [5.698, 0.809, 10.118], [1.321, 5.017, 12.181], [1.787, 1.59, 10.911], [5.383, 6.32, 10.364], [9.384, 10.019, 6.77], [2.674, 8.983, 6.323], [4.204, 9.258, 6.9], [2.622, 1.268, 6.793], [8.585, 3.684, 6.806], [8.774, 4.814, 7.987], [2.877, 6.382, 7.712], [2.741, 0.81, 9.872], [6.706, 0.15, 6.574], [2.934, 7.616, 5.441], [1.292, 8.655, 7.155], [1.148, 9.862, 12.172], [8.154, 0.487, 7.301], [1.854, 2.555, 6.215], [8.514, 9.276, 11.163], [3.195, 4.801, 9.688], [7.147, 9.696, 13.554], [5.069, 3.87, 10.989], [9.471, 7.399, 7.373], [6.578, 3.356, 11.292], [7.084, 4.106, 6.216], [9.322, 8.112, 14.381], [0.628, 0.878, 11.783], [6.718, 2.109, 10.218], [2.195, 3.769, 18.634], [10.009, 3.853, 5.96], [5.543, 4.683, 8.363], [3.8, 9.139, 12.463], [10.095, 6.971, 11.952], [9.75, 6.803, 13.553], [7.398, 4.807, 11.126], [2.478, 9.071, 11.611], [2.164, 1.002, 8.353], [7.002, 6.367, 10.745], [2.068, 5.464, 8.776], [0.346, 1.64, 13.157], [4.194, 1.403, 10.276], [6.728, 2.724, 12.751], [8.352, 6.4, 8.005], [6.032, 5.204, 6.889], [10.206, 9.215, 9.146], [9.419, 3.898, 22.701], [1.913, 10.758, 22.082], [4.141, 10.066, 16.884], [1.966, 2.287, 20.64], [4.438, 5.256, 17.016], [6.472, 8.76, 16.601], [3.356, 9.159, 22.531], [9.438, 8.756, 16.958], [7.511, 7.521, 19.034], [6.02, 7.975, 20.271], [9.998, 9.242, 24.346], [5.869, 4.28, 21.244], [1.944, 2.164, 24.007], [3.125, 2.122, 22.344], [8.935, 1.644, 17.311], [5.065, 6.286, 21.421], [3.317, 2.149, 19.057], [4.173, 3.94, 22.497], [8.731, 1.979, 22.497], [8.941, 9.082, 18.93], [7.875, 10.401, 17.726], [6.855, 5.315, 23.242], [5.978, 10.999, 21.42], [9.438, 5.788, 16.421], [9.81, 7.592, 22.46], [7.257, 8.305, 24.272], [5.981, 7.179, 23.321], [4.517, 1.808, 20.623], [9.924, 10.734, 22.206], [1.549, 4.114, 22.208], [2.025, 9.21, 24.161], [6.871, 2.488, 21.635], [0.658, 2.162, 16.72], [0.67, 7.485, 23.921], [1.767, 7.374, 22.222], [2.271, 5.686, 20.343], [3.032, 5.851, 18.337], [10.111, 5.596, 20.777], [1.936, 5.589, 24.23], [0.792, 7.284, 20.398], [4.582, 2.005, 17.508], [5.352, 9.958, 19.353], [8.588, 5.682, 18.842], [9.911, 4.034, 18.556], [8.764, 5.802, 22.462], [1.837, 7.685, 18.737], [0.754, 3.942, 20.206], [4.201, 0.803, 14.545], [0.241, 4.17, 16.577], [3.068, 5.735, 22.522], [0.556, 3.947, 23.902], [7.091, 2.248, 18.05], [8.426, 9.102, 22.867], [9.94, 1.982, 24.189], [0.591, 0.634, 20.391], [9.94, 7.16, 18.824], [9.985, 2.339, 20.824], [7.424, 10.895, 22.865], [5.961, 10.877, 17.58], [9.96, 5.773, 24.242], [6.16, 6.369, 14.919], [5.441, 8.95, 22.084], [7.462, 7.445, 21.844], [2.316, 10.878, 18.966], [3.986, 7.325, 23.582], [4.352, 0.583, 22.769], [7.15, 5.196, 17.455], [7.585, 9.699, 20.583], [5.716, 3.753, 17.551], [7.591, 5.067, 20.514], [6.117, 3.454, 15.462], [0.732, 10.832, 23.795], [8.876, 3.291, 15.963], [3.335, 9.049, 18.625], [7.778, 4.991, 15.391], [3.224, 8.781, 20.63], [8.722, 5.578, 13.732], [9.934, 0.621, 18.755], [5.138, 7.239, 16.445], [9.488, 11.015, 15.56], [3.177, 7.608, 16.876], [1.516, 5.611, 17.071], [0.752, 1.159, 15.033], [0.743, 6.432, 14.246], [2.006, 10.031, 15.306], [3.247, 5.591, 13.877], [8.092, 9.395, 15.541], [4.726, 7.354, 18.758], [0.726, 7.591, 16.377], [5.932, 1.808, 14.356], [4.363, 8.535, 14.872], [4.63, 7.142, 13.1], [1.224, 3.9, 14.732], [10.554, 9.159, 20.273], [4.934, 4.104, 19.423]]}, "notes_on_the_results": {"known_limit": "Where our DFT code holds a lanthanide's 4f shell in the core, it uses pslibrary's PAW files with an added f projector. That projector was set by agreement with VASP, so a repeat in VASP isn't wholly independent. "}, "run_times": ["melt and quench of 2 cells with the learned potential PET-MAD, 64 runs (167 atoms): 2,367 to 5,759 s each on 4 vCPUs (AMD EPYC, Intel Xeon).", "r²SCAN relaxation in our DFT code, 127 runs (167 atoms): 127 to 958 s each on 16 vCPUs (AMD EPYC, Intel Xeon).", "HSE06 single point in our DFT code, 4 runs (167 atoms): 510 to 1,216 s each on 16 vCPUs (AMD EPYC, Intel Xeon)."]}